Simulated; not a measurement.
{"formula": "Ba(N3)2", "space_group": "P2_1/m", "property": "electric field gradients and quadrupole couplings", "method": {"name": "r²SCAN", "program": "dft", "known_error": "In our tests on 74 crystals, 83 quadrupole couplings of various elements lay typically 10% from the measured ones, and within 25% four times in five, though small ones can be far off."}, "notes": ["The gradients are for atoms at rest. Vzz is the tensor's principal value of largest size. A coupling is the size of eQVzz/h, for the isotope's tabulated quadrupole moment Q (Stone, IAEA, INDC(NDS)-0833, 2021). A site's number counts its element's sites in the structure's order.", "The remaining notes are on the crystal's structure and ground state.", "r²SCAN makes azides too stable beside N₂. So an azide can seem stable though the real one would release energy by giving off N₂.", "The gap in r²SCAN is typically 20 to 30% too narrow, by our tests."], "caution": "Some of these results are doubtful; see the notes after them.", "structure": {"cell": {"a": 5.451, "b": 4.389, "c": 9.634, "beta": 99.24}, "sites": [["Ba", "2e", 0.1722, 0.25, 0.2175], ["N", "2e", 0.1386, 0.25, 0.9032], ["N", "2e", 0.3508, 0.25, 0.8922], ["N", "2e", 0.5615, 0.25, 0.8837], ["N", "2e", 0.7088, 0.25, 0.3341], ["N", "2e", 0.7421, 0.25, 0.4575], ["N", "2e", 0.775, 0.25, 0.5811]], "relaxed_in": "r²SCAN", "starting_structure": "a measured one from the Crystallography Open Database"}, "values": {"sites": {"Ba": {"Vzz_1e21_V_per_m2": -6.04, "asymmetry": 0.86, "isotope": "137Ba", "quadrupole_coupling_size_MHz": 34.5, "highest_NQR_line_MHz": 19.3}, "N1": {"Vzz_1e21_V_per_m2": 4.69, "asymmetry": 0.13, "Vzz_axis": "towards a neighbouring N", "isotope": "14N", "quadrupole_coupling_size_MHz": 2.32, "highest_NQR_line_MHz": 1.81}, "N2": {"Vzz_1e21_V_per_m2": -1.4, "asymmetry": 0.24, "Vzz_axis": "towards a neighbouring N", "isotope": "14N", "quadrupole_coupling_size_MHz": 0.694, "highest_NQR_line_MHz": 0.562}, "N3": {"Vzz_1e21_V_per_m2": 3.51, "asymmetry": 0.07, "Vzz_axis": "along a (towards a neighbouring N)", "isotope": "14N", "quadrupole_coupling_size_MHz": 1.73, "highest_NQR_line_MHz": 1.33}, "N4": {"Vzz_1e21_V_per_m2": 4.09, "asymmetry": 0.2, "Vzz_axis": "towards a neighbouring N", "isotope": "14N", "quadrupole_coupling_size_MHz": 2.02, "highest_NQR_line_MHz": 1.62}, "N5": {"Vzz_1e21_V_per_m2": -1.35, "asymmetry": 0.18, "Vzz_axis": "towards a neighbouring N", "isotope": "14N", "quadrupole_coupling_size_MHz": 0.668, "highest_NQR_line_MHz": 0.53}, "N6": {"Vzz_1e21_V_per_m2": 4.34, "asymmetry": 0.31, "Vzz_axis": "towards a neighbouring N", "isotope": "14N", "quadrupole_coupling_size_MHz": 2.15, "highest_NQR_line_MHz": 1.77}}}, "ground_state": {"method": "r²SCAN", "program": "dft", "energy_above_hull_meV_per_atom": 65, "magnetic_order": "none"}, "notes_on_the_results": {"notes": ["By Löwdin's projections, N1's p orbital along the axis of Vzz holds 1.16 electrons, and the two across it 1.35 each on average; N4's p orbital along the axis of Vzz holds 1.18 electrons, and the two across it 1.33 each on average; N6's p orbital along the axis of Vzz holds 1.17 electrons, and the two across it 1.34 each on average. These counts move charge from anions to cations, so they compare only between sites with like neighbours, and to about 0.03 electron. In our tests an imbalance of under 0.2 electron followed the gradient poorly.", "Where the asymmetry is near 1, Vzz's sign and axis say little."]}, "run_times": {"this_property": ["r²SCAN single point with electric field gradients (14 atoms, 180 k-points): 10 s on 4 vCPUs (AMD EPYC).", "r²SCAN single point (14 atoms, 180 k-points): 17 s on 4 vCPUs (AMD EPYC).", "Together these used 1.8 vCPU-minutes."]}}